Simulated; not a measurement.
{"formula": "PdPuOTe2", "space_group": "P4/nmm", "property": "plasma frequency and Fermi velocity", "method": {"name": "r²SCAN", "program": "The DFT code and BoltzTraP2 26.3.1", "known_error": "In our tests on 28 metals, its plasma frequencies missed the measured ones by 13% in the median and were mostly too high, most of all in the magnets Fe and FeSn, at 1.7 and 2.6 times the measured."}, "notes": ["BoltzTraP2 interpolated the bands from 1892 irreducible k-points. The sums over the Fermi surface are at 300 K, without spin–orbit coupling. The plasma frequency is Drude's, unscreened. All electrons are taken to have one mean free path λ, which isn't calculated. Correlations that make electrons heavier are left out.", "In reality an actinide's 5f bands are much changed by spin–orbit coupling and by correlation, which are left out, so these figures are only a rough guide wherever those bands reach the Fermi level.", "These are the figures of the magnetic order that is given, and can change much with that order.", "The remaining notes are on the crystal's structure and ground state.", "A partly filled 5f shell has several states in r²SCAN, and a calculation can end in one that is up to 0.1 eV per atom above the lowest, with another gap and another ranking of the magnetic orders. In our tests, r²SCAN's volumes for metals with moments on plutonium ran from 6% too small to 10% too large.", "The ground state's moments on plutonium are the spins alone, without the orbital moments that spin–orbit coupling brings. The real moments on plutonium, and their order, may be quite different, and in many such metals they vanish.", "DFT can miss strong correlation in the 5f bands of plutonium, so the real states at the Fermi level may be quite different.", "r²SCAN can give a metal moments that are too large, or that the real one lacks, and can choose the wrong order."], "caution": "The crystal's structure or ground state is in some doubt; see the notes after the results.", "values": {"plasma_frequency_eV": 3.83, "rms_fermi_velocity_1e5_m_per_s": 3.45, "resistivity_times_mean_free_path_1e-16_ohm_m2": 18.0, "lowest_plasma_frequency_eV": 1.02, "highest_plasma_frequency_eV": 4.64, "resistivity_times_mean_free_path_along_best_axis_1e-16_ohm_m2": 13.2, "resistivity_times_mean_free_path_along_worst_axis_1e-16_ohm_m2": 65.4, "spin_polarisation_of_current_percent": -52}, "structure": {"origin_choice": 2, "cell": {"a": 3.961, "c": 14.153}, "sites": [["Pd", "2c", 0.25, 0.25, 0.3972], ["Pu", "2c", 0.25, 0.25, 0.9131], ["O", "2a", 0.75, 0.25, 0], ["Te", "2c", 0.25, 0.25, 0.2076], ["Te", "2c", 0.25, 0.25, 0.5839]], "relaxed_in": "r²SCAN", "starting_structure": "a calculated one from the Alexandria database"}, "ground_state": {"method": "r²SCAN", "program": "dft", "energy_above_hull_meV_per_atom": 3, "magnetic_order": "ferromagnetic", "kind_of_order_is_decided_in_this_method": false}, "notes_on_the_results": {"notes": ["The plasma frequency is 4.64 eV in the ab plane and 1.02 along c, with a root mean square of 3.83.", "The resistivity times λ is 13.2 × 10⁻¹⁶ Ω m² in the ab plane and 65.4 along c, with a harmonic mean of 18.0.", "The mean plasma frequency is 1.87 eV for the majority spin and 3.35 eV for the minority spin, which add in squares. In these sums the two spins have 0.94 and 0.11 states per eV and atom, with root-mean-square velocities of 1.78 and 9.41 × 10⁵ m/s. With one relaxation time, the current's spin polarisation is 52%, in favour of the minority spin.", "The remaining notes are on the crystal's structure and ground state.", "The magnetic order is undecided, since an order that lay near or below parallel spins in rougher runs has no final run on this structure.", "A distortion to a lower symmetry shifts atoms by up to 0.05 Å, which is averaged out in the structure that is given."]}, "run_times": {"this_property": ["r²SCAN single point with band energies, 11 runs (10 atoms, 392 k-points, spin-polarised): from 2.4 min (bands at 320 k-points) to 5.2 min (bands at 343 k-points) on 16 vCPUs (Intel Xeon), summing to 39 min.", "BoltzTraP2, band interpolation and Boltzmann transport, 4 runs (10 atoms, 15 bands): from 9 s (95 irreducible k-points) to 21 s (1,892 irreducible k-points) on 4 vCPUs (Intel Xeon), summing to 50 s.", "Together these used 10 vCPU-hours."]}}